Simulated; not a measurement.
{"material": "amorphous Zr₀.₆Al₀.₄O₁.₈ on InSb", "family": "amorphous insulators on silicon, germanium and other cubic channels", "design": {"channel": "InSb", "host": "Zr", "guest": "Al", "share": 0.4, "nitrogen": 0}, "what": "one periodic stack of amorphous Zr₀.₆Al₀.₄O₁.₈ and InSb(001), with two interfaces", "formula": "Al26In48Zr39O129Sb40", "method": "A stack is periodic, with two abrupt interfaces on InSb(001), and has no native oxide, interlayer, hydrogen or fixed charge. Both of the channel's faces end in In. The insulator has just enough extra anions to take the electrons of the faces' cut bonds. The insulator was melted and quenched between the faces by the learned potential PET-MAD, with every mass set to 25 u, under restraints that keep the channel whole, its back bonds free of anions, the anions apart and the film unpolarised. Then r²SCAN relaxed it for up to about eight steps at one k-point, with the channel's inner planes held, and lined up the two sides by the potentials at their atoms. The insulator's edges are medians over 6 cells of the glass alone, which PET-MAD quenched and r²SCAN relaxed. They are from PBE0 with 1/ε∞ of exact exchange, in one snapshot of PET-MAD's zero-point and 300 K vibrations. The channel's edges are HSE06's at r²SCAN's lattice, with the valence edge raised as spin–orbit coupling raises r²SCAN's. The code is our DFT code, but for the channel's lattice and spin–orbit shift and the glass's ε∞, which are VASP's.", "check_against_measurements": {"summary": "This method failed its check, against internal photoemission from one group on 12 channels and photoemission from seven groups on silicon. Between channels, a change in the insulator's conduction edge over the channel's valence edge was 0.68 eV off (root mean square), where 0.5 was allowed and predicting no change gives 0.70. A change of insulator was 0.69 eV off for electrons, against 0.64, and 0.87 for holes, against 0.92. Without silica, both were about twice as far off as predicting no change. Against internal photoemission, the conduction edges of insulators other than silica lay 0.5 eV too low on silicon, on average, and 0.5 eV too high on germanium. Barriers for holes were 0.7 eV too high on average, and Al₂O₃'s and HfO₂'s on silicon 0.9 to 2.3 eV too high. Nine of the alloy channels weren't compared, SiGe among them. The channel's gap, which the barrier for electrons subtracts, is unchecked, as are the density, the permittivity and the bonds.", "properties": {}}, "caveats": ["The potential feels no long-range field, and it sets where the ions near the interface end up, and so the interface's dipole. Melting eight pairs again in r²SCAN moved their mean barriers by up to 0.7 eV, and the standard errors leave that out.", "A stack has a gap if r²SCAN gives it over 0.3 eV at its one k-point. The others are averaged in, and the mean is unsound if they are the majority.", "By our own rule, a cell is partly crystallised if its cations' strongest Bragg peak is over half a perfect crystal's. Glassy ones have 0.15 to 0.4 of it, and some lie between.", "The hybrid's gaps of these glasses can miss those of real films by about 2 eV either way. Silica's is 9.9 eV against a measured 8.9 (Afanas'ev and Stesmans, 2000)."], "caution": "Some of these results are doubtful; see the notes after them.", "this_stack": {"electron_barrier_ev": 3.167, "hole_barrier_ev": 2.897, "r2scan_gap_at_one_k_point_ev": 1.044}, "mean_of_all_stacks": {"electron_barrier_ev": 2.951, "hole_barrier_ev": 3.113, "percent_with_a_gap": 100.0}, "partly_crystallised": false, "strongest_bragg_peak_of_the_cations": 0.149, "mean_atom_of_the_channel_faces": {"bonds_to_insulator_anions": 2.312, "bonds_to_insulator_cations": 0.5, "bonds_along_the_face": 0.0, "share_with_under_four_bonds": 0.062}, "largest_force_left_ev_angstrom": 0.097, "quench_ps": 13.8, "structure_from_learned_potential": {"lattice_angstrom": [[13.113, 0.0, 0.0], [0.0, 13.113, 0.0], [0.0, 0.0, 32.722]], "sites_fractional": [["In", 0.9902, 0.0046, 0.5083], ["In", 0.3079, 0.2918, 0.5108], ["In", 0.9861, 0.4951, 0.489], ["In", 0.2574, 0.7545, 0.4828], ["In", 0.4854, 0.9584, 0.5033], ["In", 0.7772, 0.2764, 0.4848], ["In", 0.5013, 0.5048, 0.5018], ["In", 0.7313, 0.7281, 0.518], ["Sb", 0.142, 0.3705, 0.4565], ["Sb", 0.3831, 0.1263, 0.4594], ["Sb", 0.1147, 0.8896, 0.4507], ["Sb", 0.3803, 0.6132, 0.445], ["Sb", 0.6196, 0.3814, 0.4472], ["Sb", 0.8846, 0.1193, 0.4464], ["Sb", 0.6378, 0.8649, 0.4558], ["Sb", 0.8643, 0.6422, 0.4524], ["In", 0.012, 0.256, 0.4016], ["In", 0.2542, 0.0094, 0.403], ["In", 0.9977, 0.7526, 0.4011], ["In", 0.2451, 0.4935, 0.3996], ["In", 0.4984, 0.2453, 0.4016], ["In", 0.747, 0.9959, 0.4013], ["In", 0.5066, 0.7529, 0.4019], ["In", 0.7525, 0.5063, 0.4008], ["Sb", 0.125, 0.125, 0.3506], ["Sb", 0.375, 0.375, 0.3506], ["Sb", 0.125, 0.625, 0.3506], ["Sb", 0.375, 0.875, 0.3506], ["Sb", 0.625, 0.125, 0.3506], ["Sb", 0.875, 0.375, 0.3506], ["Sb", 0.625, 0.625, 0.3506], ["Sb", 0.875, 0.875, 0.3506], ["In", 0.0, 0.0, 0.3006], ["In", 0.25, 0.25, 0.3006], ["In", 0.0, 0.5, 0.3006], ["In", 0.25, 0.75, 0.3006], ["In", 0.5, 0.0, 0.3006], ["In", 0.75, 0.25, 0.3006], ["In", 0.5, 0.5, 0.3006], ["In", 0.75, 0.75, 0.3006], ["Sb", 0.125, 0.375, 0.2505], ["Sb", 0.375, 0.125, 0.2505], ["Sb", 0.125, 0.875, 0.2505], ["Sb", 0.375, 0.625, 0.2505], ["Sb", 0.625, 0.375, 0.2505], ["Sb", 0.875, 0.125, 0.2505], ["Sb", 0.625, 0.875, 0.2505], ["Sb", 0.875, 0.625, 0.2505], ["In", 0.0, 0.25, 0.2004], ["In", 0.25, 0.0, 0.2004], ["In", 0.0, 0.75, 0.2004], ["In", 0.25, 0.5, 0.2004], ["In", 0.5, 0.25, 0.2004], ["In", 0.75, 0.0, 0.2004], ["In", 0.5, 0.75, 0.2004], ["In", 0.75, 0.5, 0.2004], ["Sb", 0.125, 0.125, 0.1503], ["Sb", 0.375, 0.375, 0.1503], ["Sb", 0.125, 0.625, 0.1503], ["Sb", 0.375, 0.875, 0.1503], ["Sb", 0.625, 0.125, 0.1503], ["Sb", 0.875, 0.375, 0.1503], ["Sb", 0.625, 0.625, 0.1503], ["Sb", 0.875, 0.875, 0.1503], ["In", 0.995, 0.999, 0.0985], ["In", 0.2534, 0.2475, 0.0994], ["In", 0.9996, 0.503, 0.1001], ["In", 0.2556, 0.7458, 0.0999], ["In", 0.4883, 0.0121, 0.0988], ["In", 0.7473, 0.2456, 0.0977], ["In", 0.5019, 0.4999, 0.0998], ["In", 0.7421, 0.7564, 0.101], ["Sb", 0.1302, 0.3799, 0.052], ["Sb", 0.3904, 0.1548, 0.0431], ["Sb", 0.1363, 0.8784, 0.0536], ["Sb", 0.3861, 0.6283, 0.0489], ["Sb", 0.6222, 0.3804, 0.0456], ["Sb", 0.8694, 0.1218, 0.0458], ["Sb", 0.5995, 0.867, 0.0512], ["Sb", 0.8843, 0.6446, 0.0535], ["In", 0.0115, 0.2772, 0.9947], ["In", 0.2321, 0.0427, 0.0093], ["In", 0.0264, 0.7451, 0.0007], ["In", 0.2558, 0.5055, 0.0027], ["In", 0.4837, 0.327, 0.9814], ["In", 0.7333, 0.9821, 0.0039], ["In", 0.4665, 0.7725, 0.9908], ["In", 0.7806, 0.4974, 0.0104], ["O", 0.9252, 0.8597, 0.7241], ["Al", 0.2128, 0.9316, 0.8183], ["Zr", 0.2788, 0.2968, 0.822], ["O", 0.9404, 0.6889, 0.8576], ["O", 0.1408, 0.6847, 0.6077], ["O", 0.3756, 0.7912, 0.7434], ["O", 0.9691, 0.0441, 0.7351], ["Al", 0.4004, 0.4401, 0.911], ["O", 0.5095, 0.7642, 0.8212], ["Zr", 0.63, 0.3148, 0.8948], ["O", 0.7254, 0.817, 0.5731], ["Zr", 0.7184, 0.0866, 0.6721], ["Zr", 0.8364, 0.1484, 0.9021], ["Al", 0.6423, 0.5709, 0.5642], ["O", 0.9992, 0.8628, 0.8928], ["Al", 0.5117, 0.3198, 0.7924], ["Al", 0.1631, 0.7946, 0.5779], ["O", 0.9081, 0.298, 0.8706], ["O", 0.0025, 0.2268, 0.7918], ["O", 0.7925, 0.1838, 0.626], ["Zr", 0.2858, 0.9264, 0.7219], ["O", 0.2857, 0.3499, 0.6462], ["Zr", 0.485, 0.7899, 0.6955], ["O", 0.3318, 0.8398, 0.9744], ["Zr", 0.8416, 0.9467, 0.7647], ["Al", 0.6856, 0.7229, 0.7476], ["O", 0.0213, 0.5103, 0.6309], ["O", 0.0454, 0.2616, 0.7182], ["O", 0.5361, 0.7337, 0.9319], ["O", 0.9184, 0.1081, 0.8509], ["O", 0.2151, 0.8978, 0.6673], ["O", 0.2385, 0.2205, 0.5593], ["Al", 0.4534, 0.6308, 0.6166], ["O", 0.5377, 0.5739, 0.8628], ["O", 0.5363, 0.2705, 0.8484], ["O", 0.6692, 0.9193, 0.9528], ["O", 0.7946, 0.5267, 0.946], ["Zr", 0.1039, 0.6444, 0.666], ["O", 0.9592, 0.6362, 0.6871], ["O", 0.5926, 0.6208, 0.6106], ["O", 0.3843, 0.8296, 0.8905], ["O", 0.3513, 0.9501, 0.8247], ["Zr", 0.0373, 0.9478, 0.6919], ["Zr", 0.2934, 0.1995, 0.6234], ["O", 0.1657, 0.7404, 0.9056], ["O", 0.1592, 0.0346, 0.7144], ["Al", 0.1166, 0.6324, 0.9336], ["Al", 0.0667, 0.0151, 0.597], ["O", 0.7927, 0.5612, 0.6451], ["Zr", 0.6234, 0.1176, 0.823], ["O", 0.9657, 0.8954, 0.9759], ["O", 0.36, 0.3374, 0.8783], ["Al", 0.3427, 0.5072, 0.7623], ["Zr", 0.1524, 0.7192, 0.7747], ["O", 0.204, 0.5215, 0.664], ["O", 0.3776, 0.1632, 0.688], ["Al", 0.8504, 0.4029, 0.8355], ["O", 0.6978, 0.1608, 0.8749], ["O", 0.4988, 0.8992, 0.5663], ["Zr", 0.4182, 0.1863, 0.8948], ["Zr", 0.9596, 0.3459, 0.7537], ["Zr", 0.1387, 0.4095, 0.6221], ["O", 0.1952, 0.4826, 0.5755], ["Zr", 0.209, 0.1044, 0.8957], ["Al", 0.0612, 0.7564, 0.8665], ["Zr", 0.901, 0.8544, 0.6073], ["O", 0.597, 0.8195, 0.6484], ["Al", 0.9971, 0.2149, 0.844], ["O", 0.1588, 0.6236, 0.9833], ["O", 0.9243, 0.7155, 0.5887], ["O", 0.4853, 0.078, 0.8537], ["Al", 0.2696, 0.9592, 0.6245], ["Zr", 0.02, 0.9789, 0.8503], ["O", 0.4248, 0.2055, 0.7837], ["O", 0.7582, 0.2821, 0.9298], ["O", 0.9272, 0.4915, 0.8869], ["Zr", 0.6655, 0.5513, 0.8332], ["O", 0.3025, 0.154, 0.8463], ["O", 0.7193, 0.0033, 0.8088], ["Al", 0.4066, 0.0648, 0.8031], ["O", 0.8775, 0.3888, 0.5077], ["O", 0.379, 0.3984, 0.7932], ["O", 0.0071, 0.6904, 0.7697], ["O", 0.7033, 0.4792, 0.7222], ["Zr", 0.6995, 0.3265, 0.7429], ["Zr", 0.09, 0.1388, 0.7521], ["O", 0.7292, 0.4126, 0.8646], ["O", 0.4431, 0.5977, 0.7702], ["O", 0.4212, 0.4984, 0.6259], ["O", 0.0941, 0.1318, 0.9989], ["O", 0.3352, 0.0492, 0.7557], ["O", 0.9213, 0.9242, 0.8136], ["Al", 0.3295, 0.4685, 0.6657], ["O", 0.3702, 0.0482, 0.6237], ["O", 0.1201, 0.2525, 0.862], ["O", 0.5877, 0.4529, 0.555], ["O", 0.5792, 0.0507, 0.6526], ["O", 0.5283, 0.2197, 0.9353], ["O", 0.1894, 0.9555, 0.8729], ["O", 0.1136, 0.8305, 0.8267], ["O", 0.7066, 0.2344, 0.694], ["O", 0.1227, 0.042, 0.808], ["Zr", 0.2399, 0.568, 0.8479], ["Al", 0.1343, 0.5971, 0.5642], ["O", 0.0112, 0.5572, 0.5473], ["O", 0.4117, 0.3925, 0.5344], ["Zr", 0.5572, 0.5163, 0.741], ["O", 0.5317, 0.4147, 0.9228], ["Zr", 0.2613, 0.8724, 0.9231], ["O", 0.8227, 0.536, 0.8176], ["O", 0.5808, 0.8121, 0.7453], ["Al", 0.435, 0.9485, 0.8706], ["O", 0.7479, 0.8204, 0.7779], ["O", 0.8631, 0.0043, 0.923], ["Al", 0.4502, 0.0574, 0.6663], ["Zr", 0.4494, 0.6876, 0.8754], ["O", 0.2338, 0.572, 0.7794], ["O", 0.4252, 0.9363, 0.689], ["O", 0.176, 0.7077, 0.5351], ["Al", 0.9, 0.7574, 0.6914], ["Al", 0.9019, 0.3297, 0.5554], ["Zr", 0.7635, 0.329, 0.6428], ["O", 0.5301, 0.0097, 0.7872], ["O", 0.7153, 0.6725, 0.8767], ["O", 0.055, 0.0837, 0.9022], ["Zr", 0.6902, 0.6876, 0.6534], ["O", 0.3679, 0.846, 0.5101], ["O", 0.1963, 0.4236, 0.8375], ["O", 0.0413, 0.1043, 0.5574], ["Zr", 0.6101, 0.8844, 0.8011], ["O", 0.4248, 0.2463, 0.5992], ["O", 0.4088, 0.6867, 0.5728], ["O", 0.206, 0.8703, 0.7679], ["O", 0.1345, 0.2497, 0.6234], ["O", 0.2915, 0.1923, 0.9307], ["O", 0.5787, 0.8999, 0.8683], ["O", 0.0057, 0.8103, 0.6578], ["O", 0.7521, 0.0193, 0.7214], ["O", 0.599, 0.6347, 0.5197], ["O", 0.4131, 0.6961, 0.6596], ["Zr", 0.8689, 0.3903, 0.9321], ["Zr", 0.8983, 0.5657, 0.5942], ["Zr", 0.7953, 0.0857, 0.5751], ["O", 0.7687, 0.9835, 0.625], ["O", 0.1447, 0.529, 0.9012], ["O", 0.849, 0.3965, 0.597], ["O", 0.3564, 0.4221, 0.9631], ["O", 0.5444, 0.3595, 0.7363], ["Al", 0.9026, 0.875, 0.929], ["O", 0.884, 0.382, 0.9936], ["Al", 0.4148, 0.7219, 0.7871], ["O", 0.068, 0.8886, 0.5776], ["Zr", 0.8517, 0.6369, 0.9044], ["Zr", 0.0161, 0.0455, 0.9591], ["O", 0.8533, 0.3721, 0.6979], ["O", 0.6624, 0.0401, 0.5593], ["Zr", 0.0683, 0.404, 0.8791], ["O", 0.7866, 0.6843, 0.7143], ["O", 0.1641, 0.7107, 0.7136], ["O", 0.992, 0.4226, 0.8187], ["O", 0.2801, 0.8603, 0.5873], ["O", 0.0285, 0.3598, 0.9357], ["O", 0.3862, 0.4818, 0.7129], ["O", 0.6311, 0.2282, 0.7822], ["Zr", 0.966, 0.5844, 0.8085], ["O", 0.5952, 0.6545, 0.7008], ["O", 0.9812, 0.0011, 0.6382], ["Zr", 0.8485, 0.5312, 0.7047], ["O", 0.9551, 0.5002, 0.7483], ["O", 0.5956, 0.4376, 0.798], ["O", 0.8094, 0.79, 0.6518], ["O", 0.0324, 0.3231, 0.5627], ["Zr", 0.4911, 0.3793, 0.5946], ["O", 0.6236, 0.3555, 0.6267], ["O", 0.887, 0.967, 0.5563], ["O", 0.9273, 0.1791, 0.9528], ["O", 0.2303, 0.2324, 0.7639], ["Zr", 0.6564, 0.8144, 0.9111], ["Al", 0.3419, 0.1787, 0.7402], ["O", 0.8259, 0.2191, 0.544], ["Zr", 0.6314, 0.9167, 0.5995], ["O", 0.1097, 0.6391, 0.8345], ["O", 0.1848, 0.0582, 0.6127], ["Al", 0.3935, 0.8129, 0.5618], ["O", 0.1777, 0.993, 0.9515], ["O", 0.3302, 0.6915, 0.8294], ["O", 0.6484, 0.6215, 0.7788], ["O", 0.3547, 0.5627, 0.8937], ["O", 0.8199, 0.3385, 0.7852], ["Al", 0.1073, 0.2172, 0.5717], ["O", 0.7724, 0.5942, 0.5588], ["O", 0.8101, 0.7819, 0.9276], ["O", 0.9876, 0.6716, 0.942], ["O", 0.3595, 0.019, 0.9074]]}, "structure_after_r2scan": {"lattice_angstrom": [[13.113, 0.0, 0.0], [0.0, 13.113, 0.0], [0.0, 0.0, 32.722]], "sites_fractional": [["In", 0.9888, 0.0037, 0.5089], ["In", 0.3058, 0.2904, 0.5108], ["In", 0.9877, 0.4909, 0.4899], ["In", 0.2547, 0.7559, 0.4833], ["In", 0.4842, 0.9582, 0.5038], ["In", 0.7767, 0.2742, 0.4846], ["In", 0.4992, 0.5036, 0.5026], ["In", 0.7319, 0.7248, 0.5173], ["Sb", 0.143, 0.3707, 0.4559], ["Sb", 0.3846, 0.1259, 0.4601], ["Sb", 0.1134, 0.8908, 0.4513], ["Sb", 0.3787, 0.615, 0.4462], ["Sb", 0.6193, 0.3811, 0.4482], ["Sb", 0.8841, 0.1179, 0.4467], ["Sb", 0.6362, 0.8646, 0.4564], ["Sb", 0.8671, 0.6388, 0.4531], ["In", 0.011, 0.2549, 0.4015], ["In", 0.2551, 0.0102, 0.4035], ["In", 0.9976, 0.7523, 0.4013], ["In", 0.2463, 0.4952, 0.3993], ["In", 0.4989, 0.2449, 0.4018], ["In", 0.7452, 0.9944, 0.4013], ["In", 0.506, 0.7528, 0.4021], ["In", 0.7524, 0.5056, 0.4011], ["Sb", 0.125, 0.125, 0.3506], ["Sb", 0.375, 0.375, 0.3506], ["Sb", 0.125, 0.625, 0.3506], ["Sb", 0.375, 0.875, 0.3506], ["Sb", 0.625, 0.125, 0.3506], ["Sb", 0.875, 0.375, 0.3506], ["Sb", 0.625, 0.625, 0.3506], ["Sb", 0.875, 0.875, 0.3506], ["In", 0.0, 0.0, 0.3006], ["In", 0.25, 0.25, 0.3006], ["In", 0.0, 0.5, 0.3006], ["In", 0.25, 0.75, 0.3006], ["In", 0.5, 0.0, 0.3006], ["In", 0.75, 0.25, 0.3006], ["In", 0.5, 0.5, 0.3006], ["In", 0.75, 0.75, 0.3006], ["Sb", 0.125, 0.375, 0.2505], ["Sb", 0.375, 0.125, 0.2505], ["Sb", 0.125, 0.875, 0.2505], ["Sb", 0.375, 0.625, 0.2505], ["Sb", 0.625, 0.375, 0.2505], ["Sb", 0.875, 0.125, 0.2505], ["Sb", 0.625, 0.875, 0.2505], ["Sb", 0.875, 0.625, 0.2505], ["In", 0.0, 0.25, 0.2004], ["In", 0.25, 0.0, 0.2004], ["In", 0.0, 0.75, 0.2004], ["In", 0.25, 0.5, 0.2004], ["In", 0.5, 0.25, 0.2004], ["In", 0.75, 0.0, 0.2004], ["In", 0.5, 0.75, 0.2004], ["In", 0.75, 0.5, 0.2004], ["Sb", 0.125, 0.125, 0.1503], ["Sb", 0.375, 0.375, 0.1503], ["Sb", 0.125, 0.625, 0.1503], ["Sb", 0.375, 0.875, 0.1503], ["Sb", 0.625, 0.125, 0.1503], ["Sb", 0.875, 0.375, 0.1503], ["Sb", 0.625, 0.625, 0.1503], ["Sb", 0.875, 0.875, 0.1503], ["In", 0.9953, 0.9985, 0.0979], ["In", 0.2551, 0.2464, 0.099], ["In", 0.0011, 0.5013, 0.1004], ["In", 0.2563, 0.7458, 0.1001], ["In", 0.4904, 0.0107, 0.0978], ["In", 0.7475, 0.2443, 0.0976], ["In", 0.5023, 0.5001, 0.0996], ["In", 0.7426, 0.7559, 0.1009], ["Sb", 0.1299, 0.3777, 0.0518], ["Sb", 0.3918, 0.1545, 0.0419], ["Sb", 0.1384, 0.8783, 0.0526], ["Sb", 0.3856, 0.6281, 0.0485], ["Sb", 0.6211, 0.379, 0.0456], ["Sb", 0.8684, 0.1209, 0.0453], ["Sb", 0.6002, 0.8639, 0.0501], ["Sb", 0.8858, 0.6438, 0.0537], ["In", 0.0083, 0.2719, 0.9964], ["In", 0.2329, 0.0429, 0.0079], ["In", 0.0278, 0.7432, 0.001], ["In", 0.2563, 0.5028, 0.0031], ["In", 0.4829, 0.3277, 0.9808], ["In", 0.7339, 0.9794, 0.0025], ["In", 0.4642, 0.7723, 0.99], ["In", 0.7809, 0.4949, 0.0118], ["O", 0.9212, 0.8576, 0.7241], ["Al", 0.2115, 0.9281, 0.819], ["Zr", 0.2806, 0.2943, 0.8213], ["O", 0.9417, 0.6819, 0.8595], ["O", 0.1412, 0.6814, 0.6082], ["O", 0.3727, 0.7882, 0.7415], ["O", 0.9671, 0.041, 0.7365], ["Al", 0.3985, 0.4366, 0.9097], ["O", 0.5015, 0.7636, 0.8197], ["Zr", 0.6276, 0.3101, 0.8944], ["O", 0.7268, 0.8129, 0.5729], ["Zr", 0.7169, 0.0841, 0.6715], ["Zr", 0.8314, 0.144, 0.9026], ["Al", 0.6435, 0.5666, 0.5644], ["O", 0.9941, 0.859, 0.893], ["Al", 0.5134, 0.3177, 0.7924], ["Al", 0.1631, 0.7917, 0.5788], ["O", 0.9075, 0.2928, 0.8716], ["O", 0.0042, 0.2238, 0.7941], ["O", 0.7904, 0.1811, 0.6254], ["Zr", 0.2847, 0.9246, 0.7223], ["O", 0.2894, 0.348, 0.6441], ["Zr", 0.484, 0.7887, 0.6944], ["O", 0.3297, 0.8423, 0.9752], ["Zr", 0.8375, 0.945, 0.7647], ["Al", 0.6826, 0.7201, 0.7473], ["O", 0.0219, 0.5071, 0.6314], ["O", 0.0414, 0.258, 0.72], ["O", 0.5317, 0.7321, 0.9318], ["O", 0.9132, 0.1019, 0.8514], ["O", 0.2154, 0.8964, 0.6676], ["O", 0.2369, 0.2166, 0.5587], ["Al", 0.4549, 0.6284, 0.6158], ["O", 0.5404, 0.5798, 0.8645], ["O", 0.5344, 0.2673, 0.8477], ["O", 0.6654, 0.9163, 0.9519], ["O", 0.7948, 0.5212, 0.9476], ["Zr", 0.103, 0.6415, 0.6666], ["O", 0.959, 0.6331, 0.688], ["O", 0.5937, 0.618, 0.6107], ["O", 0.3789, 0.827, 0.8909], ["O", 0.3494, 0.9473, 0.8252], ["Zr", 0.0341, 0.9444, 0.6928], ["Zr", 0.294, 0.196, 0.6217], ["O", 0.1614, 0.7385, 0.9067], ["O", 0.1562, 0.0297, 0.7161], ["Al", 0.1158, 0.6276, 0.9338], ["Al", 0.0667, 0.0125, 0.5981], ["O", 0.7928, 0.5577, 0.6458], ["Zr", 0.6203, 0.1155, 0.8225], ["O", 0.9677, 0.8926, 0.9762], ["O", 0.358, 0.3322, 0.8781], ["Al", 0.3408, 0.5035, 0.7609], ["Zr", 0.1516, 0.7174, 0.7755], ["O", 0.2046, 0.518, 0.6639], ["O", 0.3777, 0.1599, 0.6879], ["Al", 0.8503, 0.4018, 0.8376], ["O", 0.6927, 0.1565, 0.8754], ["O", 0.4989, 0.8968, 0.5663], ["Zr", 0.415, 0.1787, 0.8959], ["Zr", 0.9605, 0.3441, 0.7568], ["Zr", 0.1402, 0.4074, 0.6216], ["O", 0.1957, 0.4808, 0.5752], ["Zr", 0.2045, 0.1023, 0.8934], ["Al", 0.0594, 0.7529, 0.867], ["Zr", 0.9013, 0.8505, 0.6073], ["O", 0.5978, 0.8161, 0.6481], ["Al", 0.9953, 0.2067, 0.846], ["O", 0.1605, 0.6206, 0.9832], ["O", 0.925, 0.7117, 0.5895], ["O", 0.4841, 0.0742, 0.8543], ["Al", 0.2701, 0.9565, 0.6247], ["Zr", 0.0154, 0.9722, 0.8496], ["O", 0.4255, 0.204, 0.7833], ["O", 0.7549, 0.2774, 0.9302], ["O", 0.9227, 0.4834, 0.888], ["Zr", 0.6652, 0.5489, 0.8341], ["O", 0.3031, 0.1493, 0.8444], ["O", 0.7159, 0.001, 0.8082], ["Al", 0.4024, 0.0638, 0.8043], ["O", 0.8766, 0.3866, 0.5079], ["O", 0.3774, 0.3966, 0.7927], ["O", 0.0053, 0.6908, 0.7706], ["O", 0.7048, 0.4785, 0.7249], ["Zr", 0.7026, 0.324, 0.7427], ["Zr", 0.0889, 0.1366, 0.753], ["O", 0.7267, 0.4087, 0.8647], ["O", 0.4395, 0.5955, 0.7695], ["O", 0.4223, 0.4971, 0.6254], ["O", 0.0924, 0.1281, 0.9987], ["O", 0.3339, 0.0475, 0.7563], ["O", 0.9153, 0.9176, 0.8138], ["Al", 0.3306, 0.4663, 0.6648], ["O", 0.3703, 0.0454, 0.6233], ["O", 0.1181, 0.2454, 0.8642], ["O", 0.5856, 0.4501, 0.5556], ["O", 0.5785, 0.0473, 0.6518], ["O", 0.5243, 0.2179, 0.9355], ["O", 0.189, 0.9508, 0.8735], ["O", 0.1085, 0.8293, 0.8272], ["O", 0.7056, 0.2313, 0.6937], ["O", 0.121, 0.0388, 0.8096], ["Zr", 0.2374, 0.5607, 0.8459], ["Al", 0.1346, 0.5955, 0.5644], ["O", 0.0116, 0.5541, 0.548], ["O", 0.4095, 0.3907, 0.5349], ["Zr", 0.5576, 0.5148, 0.7421], ["O", 0.5299, 0.4118, 0.922], ["Zr", 0.257, 0.8698, 0.9238], ["O", 0.8218, 0.5343, 0.8189], ["O", 0.5776, 0.81, 0.7446], ["Al", 0.4333, 0.9446, 0.8709], ["O", 0.7434, 0.8188, 0.7774], ["O", 0.8592, 0.0008, 0.9258], ["Al", 0.4499, 0.0553, 0.6658], ["Zr", 0.4442, 0.688, 0.8735], ["O", 0.2308, 0.5651, 0.7784], ["O", 0.4237, 0.935, 0.6888], ["O", 0.1754, 0.7063, 0.5357], ["Al", 0.8988, 0.7539, 0.6918], ["Al", 0.9007, 0.3266, 0.5553], ["Zr", 0.7626, 0.3259, 0.6429], ["O", 0.527, 0.0088, 0.7873], ["O", 0.7186, 0.669, 0.8781], ["O", 0.0509, 0.0782, 0.901], ["Zr", 0.6904, 0.6844, 0.6537], ["O", 0.3675, 0.8452, 0.5104], ["O", 0.1928, 0.4161, 0.8368], ["O", 0.0403, 0.1012, 0.5584], ["Zr", 0.6058, 0.8822, 0.8003], ["O", 0.4257, 0.2403, 0.5972], ["O", 0.4101, 0.6839, 0.5719], ["O", 0.207, 0.8667, 0.7691], ["O", 0.1352, 0.2479, 0.6231], ["O", 0.2852, 0.1877, 0.9297], ["O", 0.5742, 0.8923, 0.8682], ["O", 0.0049, 0.8068, 0.6586], ["O", 0.7489, 0.0166, 0.721], ["O", 0.6003, 0.631, 0.5201], ["O", 0.4138, 0.6937, 0.6587], ["Zr", 0.8682, 0.383, 0.9339], ["Zr", 0.8984, 0.5614, 0.5945], ["Zr", 0.7948, 0.0823, 0.5746], ["O", 0.7682, 0.98, 0.6246], ["O", 0.1425, 0.526, 0.9002], ["O", 0.8486, 0.3932, 0.597], ["O", 0.3556, 0.422, 0.9622], ["O", 0.5475, 0.358, 0.7369], ["Al", 0.8998, 0.8713, 0.9304], ["O", 0.8806, 0.3761, 0.9955], ["Al", 0.4091, 0.7196, 0.7853], ["O", 0.0682, 0.8856, 0.5792], ["Zr", 0.8517, 0.6321, 0.9067], ["Zr", 0.0153, 0.0426, 0.9585], ["O", 0.8506, 0.3692, 0.6989], ["O", 0.6627, 0.036, 0.5588], ["Zr", 0.0666, 0.3982, 0.8802], ["O", 0.7856, 0.6815, 0.7147], ["O", 0.1618, 0.7076, 0.7143], ["O", 0.9906, 0.4211, 0.8202], ["O", 0.2806, 0.8569, 0.5878], ["O", 0.0279, 0.3587, 0.9376], ["O", 0.3867, 0.4767, 0.7121], ["O", 0.6341, 0.228, 0.7827], ["Zr", 0.9644, 0.5834, 0.8086], ["O", 0.5953, 0.6521, 0.7014], ["O", 0.9808, 0.9987, 0.639], ["Zr", 0.8484, 0.5279, 0.7053], ["O", 0.954, 0.4982, 0.7494], ["O", 0.5892, 0.4389, 0.7997], ["O", 0.8093, 0.7857, 0.6517], ["O", 0.0313, 0.3206, 0.562], ["Zr", 0.4893, 0.3751, 0.5946], ["O", 0.6229, 0.3536, 0.627], ["O", 0.887, 0.9625, 0.5563], ["O", 0.9267, 0.178, 0.9515], ["O", 0.2305, 0.2289, 0.7635], ["Zr", 0.6543, 0.8088, 0.9113], ["Al", 0.3428, 0.1762, 0.74], ["O", 0.8248, 0.2162, 0.544], ["Zr", 0.6324, 0.9127, 0.599], ["O", 0.1101, 0.6378, 0.834], ["O", 0.1851, 0.0555, 0.613], ["Al", 0.3937, 0.8105, 0.5617], ["O", 0.1754, 0.9918, 0.9509], ["O", 0.3225, 0.6901, 0.8272], ["O", 0.6463, 0.6213, 0.78], ["O", 0.3528, 0.5581, 0.8906], ["O", 0.8206, 0.3368, 0.7866], ["Al", 0.106, 0.2153, 0.5717], ["O", 0.7733, 0.5898, 0.5592], ["O", 0.8086, 0.7768, 0.9304], ["O", 0.987, 0.6663, 0.9435], ["O", 0.3599, 0.0177, 0.9077]]}, "definitions": "The barrier for holes is the channel's valence edge less the insulator's, and that for electrons is the insulator's conduction edge less the channel's. By our own rule, the glass's valence edge passes over one filled level for every 20 anions, which in oxides usually puts it 0.2 to 0.7 eV under the highest, and with nitrogen can put it further. Its conduction edge passes over up to as many empty levels that are spread over fewer than ten atoms.", "notes_on_the_results": {"caveats": ["The channel has next to no gap in this calculation, and any that the real one has would lower the barrier for electrons."]}, "run_times": ["r²SCAN and HSE06 on the channel's crystal in our DFT code (8 atoms): 59 s on 16 vCPUs (AMD EPYC).", "melt, quench and vibrations of the glass with PET-MAD, 6 runs (112 atoms): 2,454 to 3,212 s each on 4 vCPUs (AMD EPYC).", "r²SCAN relaxation of the glass in our DFT code, 6 runs (112 atoms): 98 to 473 s each on 16 vCPUs (AMD EPYC, Intel Xeon).", "levels of the glass in our DFT code, once with HSE06 and twice with dielectric-dependent PBE0, 6 runs (112 atoms): 279 to 484 s each on 16 vCPUs (AMD EPYC, Intel Xeon).", "melt and quench of the insulator on the channel with PET-MAD, 10 runs (282 atoms): 693 to 4,387 s each on 16 vCPUs (AMD EPYC, Intel Xeon).", "r²SCAN relaxation of the stack in our DFT code, 10 runs (282 atoms): 493 to 1,653 s each on 16 vCPUs (AMD EPYC, Intel Xeon)."]}